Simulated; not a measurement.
{"formula": "Nd2Zn5Pb", "space_group": "Cmcm", "property": "electric field gradients and quadrupole couplings", "method": {"name": "r²SCAN", "program": "our DFT code", "known_error": "In our tests on 74 crystals, 83 quadrupole couplings of various elements lay typically 10% from the measured ones, and within 25% four times in five, though small ones can be far off."}, "notes": ["The gradients are for atoms at rest. Vzz is the tensor's principal value of largest size. A coupling is the size of eQVzz/h, for the isotope's tabulated quadrupole moment Q (Stone, IAEA, INDC(NDS)-0833, 2021). A site's number counts its element's sites in the structure's order.", "Spin–orbit coupling is left out, which can move the gradients at and beside Pb. In our tests it moved some heavy elements' by next to nothing, and Bi's in Bi₂Se₃ by over half.", "We haven't compared a gradient at Pb with measurement, so the known error doesn't cover it.", "In our tests on five metals of lanthanides with 4f in the core, each relaxed in both codes, our DFT code's and VASP's gradients at atoms other than the lanthanide and Pt differed by up to a quarter, and small ones and their asymmetries by more.", "Any hyperfine field from the 4f moments of Nd is left out.", "The remaining notes are on the crystal's structure and ground state.", "Nd is calculated as trivalent, with its 4f electrons held in the core, so their moment and levels are left out. Its PAW file is pslibrary's, regenerated with an added f projector that was set by agreement with VASP.", "The ground state's values with spin–orbit coupling are our DFT code's without it, plus the changes that VASP finds in r²SCAN, since our DFT code can't add it with our PAW files that hold 4f electrons in the core."], "caution": "Some of these results are doubtful; see the notes after them.", "values": {"sites": {"Nd1": {"Vzz_1e21_V_per_m2": null}, "Nd2": {"Vzz_1e21_V_per_m2": null}, "Zn1": {"Vzz_1e21_V_per_m2": 2.18, "asymmetry": 0.99, "isotope": "67Zn", "quadrupole_coupling_size_MHz": 6.42, "highest_NQR_line_MHz": 1.7}, "Zn2": {"Vzz_1e21_V_per_m2": -3.34, "asymmetry": 0.99, "isotope": "67Zn", "quadrupole_coupling_size_MHz": 9.86, "highest_NQR_line_MHz": 2.61}, "Zn3": {"Vzz_1e21_V_per_m2": 2.45, "asymmetry": 0.92, "Vzz_axis": "at 73° to its shortest bond (to Zn)", "isotope": "67Zn", "quadrupole_coupling_size_MHz": 7.22, "highest_NQR_line_MHz": 1.93}, "Pb": {"Vzz_1e21_V_per_m2": -15.2, "asymmetry": 0.42}}}, "structure": {"cell": {"a": 4.436, "b": 16.624, "c": 9.08}, "sites": [["Nd", "4a", 0, 0, 0], ["Nd", "4c", 0, 0.2048, 0.25], ["Zn", "4c", 0, 0.3908, 0.25], ["Zn", "8f", 0, 0.1855, 0.6098], ["Zn", "8f", 0, 0.341, 0.5137], ["Pb", "4c", 0, 0.5536, 0.25]], "relaxed_in": "r²SCAN", "starting_structure": "a measured one from the Crystallography Open Database"}, "ground_state": {"method": "r²SCAN", "program": "our DFT code", "energy_above_hull_meV_per_atom": 3, "magnetic_order_without_4f_moments": "none"}, "notes_on_the_results": {"notes": ["In 10²¹ V/m², Vzz comes out as −7.02 (asymmetry 0.41) at Nd1 and −4.29 (asymmetry 0.72) at Nd2. That isn't given as a value, since the 4f electrons are frozen as a round shell, which leaves out their own gradient.", "At Pb, a coarser mesh of k-points may change the gradient by up to a quarter, or by 0.04 × 10²¹ V/m² where it is small.", "Where the asymmetry is near 1, Vzz's sign and axis say little."]}, "run_times": {"this_property": ["Our DFT code, r²SCAN single point with electric field gradients, 2 runs (16 atoms): 23 s (270 k-points) and 42 s (600 k-points) on 16 vCPUs (AMD EPYC)."]}}